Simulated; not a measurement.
{"formula": "Mg9In2Sn", "space_group": "P4/mmm", "property": "Mössbauer parameters", "of": {"nucleus": "119Sn"}, "method": {"name": "r²SCAN", "program": "dft", "known_error": "In our tests its isomer shifts missed 27 measured ones by 0.12 mm/s on average, and its splittings were typically a quarter off, and too large for tin(II)."}, "notes": ["The parameters are for atoms at rest. Velocities are for the γ ray of 23.87 keV.", "The isomer shift is against CaSnO₃ or SnO₂, from the density at the nucleus by a straight line that is fitted to the measured shifts of 27 sites. How well it ranks similar crystals hasn't been tested.", "Spin–orbit coupling is left out, which can move the gradients at and beside In and Sn. In our tests it moved some heavy elements' by next to nothing, and Bi's in Bi₂Se₃ by over half."], "caution": "Some of these results are doubtful; see the notes after them.", "values": {"sites": {"Sn": {"isomer_shift_mm_per_s": 2.07, "quadrupole_splitting_mm_per_s": null}}}, "structure": {"cell": {"a": 4.464, "c": 13.385}, "sites": [["Mg", "1a", 0, 0, 0], ["Mg", "2e", 0, 0.5, 0.5], ["Mg", "2g", 0, 0, 0.334], ["Mg", "4i", 0, 0.5, 0.1687], ["In", "2h", 0.5, 0.5, 0.3346], ["Sn", "1c", 0.5, 0.5, 0]], "relaxed_in": "r²SCAN", "starting_structure": "a calculated one from the Alexandria database"}, "ground_state": {"method": "r²SCAN", "program": "dft", "energy_above_hull_meV_per_atom": 22, "magnetic_order": "none"}, "notes_on_the_results": {"notes": ["At Sn the quadrupole splitting comes out as 0.19 mm/s in size. That isn't given as a value, since a coarser mesh of k-points changes it by 0.06 mm/s."]}, "run_times": {"this_property": ["r²SCAN single point with electric field gradients (12 atoms, 726 k-points): 10 s on 16 vCPUs (AMD EPYC).", "r²SCAN single point with electric field gradients (12 atoms, 324 k-points): 18 s on 4 vCPUs (AMD EPYC).", "Together these used 3.9 vCPU-minutes."]}}